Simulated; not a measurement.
{"formula": "Y2AlSi", "space_group": "Amm2", "property": "magnetic moments under pressure", "method": {"name": "r²SCAN, from cells of slightly less and more volume with the shape and atoms relaxed, at 0 K", "program": "dft", "known_error": "In our tests of r²SCAN on three strongly magnetic metals, the net moment's fall with pressure was within 12% of the measured one in two of them, but three times too small in YFe₂, and in 29 crystals whose d ln m/d ln V was 1 or more, another meta-GGA found no magnetic order in half, and typically differed by a factor of two in the rest."}, "caution": "The crystal's structure or ground state is in some doubt; see the notes after the results.", "structure": {"cell": {"a": 3.987, "b": 4.327, "c": 10.883}, "sites": [["Y", "2a", 0, 0, 0], ["Y", "2b", 0.5, 0, 0.2839], ["Al", "2a", 0, 0, 0.7117], ["Si", "2b", 0.5, 0, 0.5677]], "relaxed_in": "r²SCAN", "starting_structure": "a calculated one from the Open Quantum Materials Database"}, "values": {"log_moment_slope_with_log_volume": -0.38, "hydrostatic_bulk_modulus_GPa": 78.4}, "ground_state": {"method": "r²SCAN", "program": "dft", "energy_above_hull_meV_per_atom": 0, "magnetic_order": "antiferromagnetic"}, "notes_on_the_results": {"notes": ["With 2% less and more volume (steps of 0.02 in ln V), and the shape and atoms relaxed, in the same magnetic order, the pressure changes by +1.63 and −1.51 GPa, which is a bulk modulus of 78.4 GPa. Each 1% of volume changes a by 0.30%, b by 0.39% and c by 0.31%.", "The integral of the spin density's size, which is 0.17 μB per atom, changes by +0.81% when squeezed and by −0.72% when stretched, so d ln m/d ln V is −0.38.", "The remaining notes are on the crystal's structure and ground state.", "Only some starts reach its moments, and DFT often gives such a metal moments that the real one lacks, so this one's may not be real."]}, "run_times": {"this_property": ["r²SCAN relaxation in a fixed cell, 8 runs (8 atoms, 486 k-points, spin-polarised): from 17 s (3 steps) to 24 s (4 steps) on 16 vCPUs (AMD EPYC), summing to 2.8 min."]}}